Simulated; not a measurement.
{"step": "Si2Cl6* → 2 SiCl3*", "covered_by": "Ni*, 9 in the cell, or 7.8 a nm²", "face": "NiSi(111)", "about": "Part of a network of reactions for the thermal atomic layer deposition of NiSi on itself. The slab was cut from the crystal at rev-vdW-DF2's lattice (a = 5.156, b = 3.364, c = 5.600 Å), and is 8.2 Å thick, with its lowest 57% of atoms held and Ni and Si outermost. In rev-vdW-DF2 it had the lowest surface energy, by only 1 to 3%, of 39 endings of 9 low-index faces that aren't polar, each in its smallest cell, at chemical potentials midway between those of the film's equilibria with its two neighbouring solids. In rev-vdW-DF2's tests of this slab with Cl, CO and an adatom, a finer k-mesh than the energies' moved an energy of adsorption by up to 0.01 eV (0.8%), a wider cell (where the site was the same) by 0.009 eV (0.7%), and more held layers by 0.03 eV (2.3%), where the percentages are of those energies' mean size.", "method": "Plane-wave PAW DFT in our DFT code. rev-vdW-DF2 made the structures and vibrations, from starts that learned potentials proposed, and r²SCAN+rVV10, optB88-vdW and RPBE are single points on those structures. optB88-vdW is close kin to rev-vdW-DF2, so their agreement shows little. RPBE has no dispersion, so it binds large fragments too weakly, to the slab and to each other. A star marks what is adsorbed. Energies are electronic, with no zero-point energy unless they say so. PET-MAD ran with D3 dispersion. The slab is Ni42Si48, with its lowest 51 atoms held, in a cell of 1.16 nm² by 27.5 Å, with a dipole correction. Its k-mesh is 2×2 shifted for structures and 3×3 shifted for energies, which are extrapolated from a Gaussian smearing of 0.2 eV. Each energy had a search for lower electronic states. rev-vdW-DF2's also tested for a magnet, and the other methods have spin only where it found one. But r²SCAN+rVV10, which favours magnets, was tried with spin on this layer in any case. In a bond or a structure the slab's atoms are marked (s) and the layer's (l), and z is from the slab's highest atom under the layer alone. Atoms count as bonded within 1.22 times the sum of their covalent radii plus 0.1 Å, and hollows of different stacking aren't told apart. Wavenumbers are with the slab held still, so by the reduced mass the stretch of a bond to one of its atoms is too low, by up to about half where that atom is much the lighter. The layer is held still too, so the stretch of a heavy atom's bond to one of its light atoms can be several times too low. The layer serves as the surface. Its atoms stay near their places in the lowest arrangement found in which all touch the slab, and none of the slab's moves by over about 1.8 Å. Each energy is taken against that layer alone. Whatever the equation names is added to the whole layer. Whether such a layer would form, or last at a process's temperature, isn't tested here. Each reactant and product is at its lowest found, in a cell of its own with the whole layer. But Si2Cl6* was sought by landing the free molecule, so a lower form may lie behind a barrier. A path may pass through such a form, and the values still count from the given one.", "the_layer_alone_in_rev-vdW-DF2": {"copies_by_their_bonds": {"Ni to 1 Ni and 3 Si": 6, "Ni to 2 Ni and 3 Si": 3}, "contacts_of_bonding_length_between_copies": {"Ni–Ni": 9}}, "search": "The learned potential PET-MAD began 36 scans and 80 guesses with the bonds half made, and refined the lowest. DFT tried 2 of its lowest paths, and a lower one may exist. Moves between sites are taken to be faster than the step.", "known_errors": ["Against 15 barriers of small molecules on Ru, Rh, Ir and NiAl, derived from measurements (three are those of functionals that match molecular beams, one of them RPBE), the mean absolute error was 0.41 eV (46% of the mean size) in rev-vdW-DF2, 0.50 (55%) in r²SCAN+rVV10, 0.35 (39%) in optB88-vdW and 0.16 (18%) in RPBE. On average rev-vdW-DF2 put the 7 from the gas 0.56 eV (77%) too low, the 5 splittings on the surface 0.29 eV (31%) too low and the 3 recombinations 0.28 eV (22%) too high. In rev-vdW-DF2, 29 differences between them of over 0.2 eV (0.87 on average) were 58% off, and 86% had the right sign. So rev-vdW-DF2 missed our pass mark (0.2 eV and 25%, with differences under 50% off and 85% right in sign). RPBE met it. Trends between faces are barely tested. No measured case had a halogen, a precursor or a large ligand, or was on Mo or a silicide.", "That check is of clean faces. Among spectators only two values were checked, water's binding among O on Ru and CO's barrier to burning among O on Rh (with 0.44 of a layer, against the measured 0.5), and the mean absolute error was 0.18 eV (20% of the mean size) in rev-vdW-DF2, 0.33 (37%) in r²SCAN+rVV10, 0.18 (21%) in optB88-vdW and 0.27 (30%) in RPBE. These are too few for a pass.", "A lower arrangement may exist. A fragment that is no step's reactant has seldom had such a start.", "Of 161 random states and tops on covered faces, a search twice as long from another seed found one lower by over 0.1 eV for 29 (18%), by 1.12 eV at most, and only a higher one for 25. It found one for 1 of the 2 that had none.", "In 14 random cases with no spin in the narrower cells, VASP's r²SCAN+rVV10 gave the saddles' heights over their two ends within 0.008 eV of this program's on average (1.0% of their mean size), and 0.04 eV at worst."], "outcome": "On the lowest proposed path DFT couldn't converge this step's saddle, so the barrier is only an estimate, which may be too high or too low. The top is no stationary point: DFT relaxed it with its reacting coordinates held where PET-MAD's path was highest, and with springs on any other bond within the adsorbate that was about to part. Its distances from the slab were held too, as a first relaxation slid away from that point or was otherwise unsound. ", "in_rev-vdW-DF2": {"apart": {"Si2Cl6*": "Cl to 1 Ni (×3); Cl to 2 Ni"}, "at_the_top": {"bonds_to_the_slab_Å": {"Cl3–Ni(l)": [2.33], "Cl4–Ni(l)": [2.31], "Cl6–Ni(l)": [2.31, 2.49], "Cl7–Ni(l)": [2.48]}, "own_bonds_Å": {"Cl1–Si2": 2.06, "Si2–Cl3": 2.08, "Si2–Cl4": 2.09, "Si2–Si5": 2.45, "Si5–Cl6": 2.13, "Si5–Cl7": 2.09, "Si5–Cl8": 2.06}, "bader_charge_e": -0.21, "bader_charges_e": {"Cl1": -0.71, "Si2": 2.03, "Cl3": -0.7, "Cl4": -0.7, "Si5": 2.02, "Cl6": -0.71, "Cl7": -0.72, "Cl8": -0.71}, "work_function_eV": {"the_layer_alone": 4.85, "with_it": 4.33}, "wavenumbers_cm-1": "9 17 36 43 57 65 76 86 90 98 112 138 149 171 191 201 208 257 374 465 494 510 517 541", "structure_Å": "Cl1 0.00 0.00 5.82; Si2 -0.05 0.45 3.81; Cl3 1.90 0.15 3.13; Cl4 -1.35 -0.99 3.01; Si5 -0.82 2.76 3.59; Cl6 0.58 4.04 2.62; Cl7 -2.78 2.80 2.86; Cl8 -0.89 3.55 5.48; Ni(l) 1.26 0.72 0.96; Ni(l) -0.79 -0.76 0.78; Ni(l) 0.55 3.06 0.53; Ni(l) 0.87 5.58 0.69; Ni(l) -4.01 3.87 1.01"}}, "notes": ["Si2Cl6* is bound differently on the clean face (no bond to the slab), so the two faces' values are of unlike states.", "Si2Cl6* is taken as it lands from the gas, with no full bond from its Si to the slab. A form with one may be much lower, and may be the one in which it lands on another face.", "The clean face's top is no saddle.", "Where a top lies below the reactants or the products, the barrier is only the rise to the higher of those.", "In RPBE the reactant lies above the free molecule at this structure, so barriers and rates from that state mean little there."], "doubts": ["Some of these results are doubtful; see the notes after them."], "notes_on_the_results": {"doubts": ["In rev-vdW-DF2 4 of 5 starts of Si2Cl6* didn't stay as they were. The lowest of those became SiCl2SiCl3* + Cl*, 2.06 eV below the given state, which may be short-lived."]}, "run_times": ["a search for a fragment's layers with the learned potential PET-MAD (117 atoms): 2,787 s on 16 vCPUs (AMD EPYC).", "anneals by molecular dynamics, and relaxations with a learned potential, and not DFT (99 atoms): 106 s on one shared H100.", "relaxations with a learned potential, and not DFT (99 atoms): 1 s on one shared H100.", "rev-vdW-DF2 relaxation of a slab in our DFT code, 4 runs (99 atoms): 80 to 168 s each on 16 vCPUs (AMD EPYC).", "rev-vdW-DF2 single point on a slab in our DFT code, with a search for lower electronic states, 4 runs (99 to 107 atoms): 62 to 419 s each on 16 vCPUs (AMD EPYC, Intel Xeon).", "a search for a fragment's poses with the learned potential PET-MAD (107 atoms): 733 s on 16 vCPUs (AMD EPYC).", "a search for a step's saddles with the learned potential PET-MAD (107 atoms): 3,958 s on 16 vCPUs (AMD EPYC).", "rev-vdW-DF2 search for a saddle and its ends in our DFT code, with the learned potential PET-MAD choosing the steps (107 atoms): 1,676 s on 16 vCPUs (Intel Xeon).", "r²SCAN+rVV10 single point on a slab in our DFT code, with a search for lower electronic states, 3 runs (99 to 107 atoms): 191 to 416 s each on 16 vCPUs (AMD EPYC, Intel Xeon).", "optB88-vdW single point on a slab in our DFT code, with a search for lower electronic states, 2 runs (99 to 107 atoms): 49 to 82 s each on 16 vCPUs (AMD EPYC).", "RPBE single point on a slab in our DFT code, with a search for lower electronic states, 2 runs (99 to 107 atoms): 40 to 100 s each on 16 vCPUs (AMD EPYC, Intel Xeon).", "rev-vdW-DF2 relaxation of a held top in our DFT code, with the learned potential PET-MAD choosing the steps (107 atoms): 74 s on 16 vCPUs (AMD EPYC).", "r²SCAN+rVV10 single point on a slab in our DFT code, with a search for lower electronic states (107 atoms): 467 s on 32 vCPUs (AMD EPYC).", "rev-vdW-DF2 force constants of an adsorbate by finite differences in our DFT code, 2 runs (107 atoms): 445 to 1,709 s each on 16 vCPUs (AMD EPYC, Intel Xeon)."]}